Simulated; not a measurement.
{"formula": "Cs4BaU3S12", "space_group": "Im-3m", "property": "electric field gradients and quadrupole couplings", "method": {"name": "r²SCAN+rVV10", "program": "dft", "known_error": "In our tests on 74 crystals, 83 quadrupole couplings of various elements lay typically 10% from the measured ones, and within 25% four times in five, though small ones can be far off."}, "notes": ["The gradients are for atoms at rest. Vzz is the tensor's principal value of largest size. A coupling is the size of eQVzz/h, for the isotope's tabulated quadrupole moment Q (Stone, IAEA, INDC(NDS)-0833, 2021). A site's number counts its element's sites in the structure's order.", "Spin–orbit coupling is left out, which can move the gradients at and beside U. In our tests it moved some heavy elements' by next to nothing, and Bi's in Bi₂Se₃ by over half.", "The remaining notes are on the crystal's structure and ground state.", "The ground state's two gaps alone don't show whether spin–orbit coupling has inverted the bands.", "With spin–orbit coupling a gap in r²SCAN+rVV10 is usually too narrow, unless the bands are inverted, so it needn't be nearer the real one than the gap without."], "caution": "The crystal's structure or ground state is in some doubt; see the notes after the results.", "structure": {"cell": {"a": 10.654}, "sites": [["Cs", "8c", 0.25, 0.25, 0.25], ["Ba", "2a", 0, 0, 0], ["U", "6b", 0, 0.5, 0.5], ["S", "12d", 0.25, 0, 0.5], ["S", "12e", 0.2747, 0, 0]], "relaxed_in": "r²SCAN+rVV10", "starting_structure": "a calculated one from the Alexandria database"}, "values": {"sites": {"Cs": {"Vzz_1e21_V_per_m2": 3.82, "asymmetry": 0.0, "isotope": "133Cs", "quadrupole_coupling_size_MHz": 0.317, "highest_NQR_line_MHz": 0.068}, "Ba": {"Vzz_1e21_V_per_m2": 0.0}, "U": {"Vzz_1e21_V_per_m2": null}, "S1": {"Vzz_1e21_V_per_m2": 1.3, "asymmetry": 0.0, "Vzz_axis": "along ⟨100⟩ (towards a neighbouring U)", "isotope": "33S", "quadrupole_coupling_size_MHz": 2.19, "highest_NQR_line_MHz": 1.09}, "S2": {"Vzz_1e21_V_per_m2": -1.08, "asymmetry": 0.0, "Vzz_axis": "along ⟨100⟩ (towards a neighbouring U)", "isotope": "33S", "quadrupole_coupling_size_MHz": 1.82, "highest_NQR_line_MHz": 0.909}}}, "ground_state": {"method": "r²SCAN+rVV10", "program": "dft", "energy_above_hull_meV_per_atom": 63, "magnetic_order": "none"}, "notes_on_the_results": {"notes": ["In 10²¹ V/m², Vzz comes out as −20.1 (asymmetry 0.00) at U. That isn't given as a value, since the f shell may be partly filled, and this calculation can't be relied on for which of its orbitals are filled.", "By Löwdin's projections, S1's p orbital along the axis of Vzz holds 1.41 electrons, and the two across it 1.52 each on average; S2's p orbital along the axis of Vzz holds 1.40 electrons, and the two across it 1.50 each on average. These counts move charge from anions to cations, so they compare only between sites with like neighbours, and to about 0.03 electron. In our tests an imbalance of under 0.2 electron followed the gradient poorly.", "The remaining notes are on the crystal's structure and ground state.", "At its size, the gap in r²SCAN+rVV10 is typically 20 to 40% too narrow, by our tests, and can be under half the real one."]}, "run_times": {"this_property": ["r²SCAN+rVV10 single point with electric field gradients (20 atoms, 4×4×4 k-mesh): 78 s on 4 vCPUs (Intel Xeon).", "r²SCAN+rVV10 single point (20 atoms, 4×4×4 k-mesh): 83 s on 4 vCPUs (Intel Xeon).", "Together these used 11 vCPU-minutes."]}}